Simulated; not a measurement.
{"formula": "As4S3", "space_group": "Pnma", "property": "the elastic constants, and the bulk, shear and Young's moduli", "method": {"name": "small strains, starting from the crystal as relaxed in vdW-DF2", "program": "VASP 6.6.1", "run_in": "vdW-DF2", "as_run": ["VASP strained the relaxed crystal, in vdW-DF2."], "in_general": "The cell is strained slightly along each independent direction, its atoms are relaxed, and the elastic constants are read from the stresses, in the ground state's own method and magnetic order. The moduli are Hill's means for a dense polycrystal at 0 K. They say how a perfect crystal gives at first, and nothing of when it yields or breaks. Our DFT code, VASP or ABINIT gives the forces and stresses, and our own scripts fit the constants to them. Outside our DFT code they also relax the atoms, and they correct VASP's stress for its cutoff.", "caveats": ["The moduli of chains, molecules or separate atoms can depend strongly on how dispersion forces are treated. In our tests on seven such crystals, rVV10 multiplied r²SCAN's bulk modulus by 1.0 to 2.1, most in a noble gas and least in those with hydrogen bonds.", "Another known form has the same space group, so a measurement may be of that."]}, "notes": ["VASP strained the relaxed crystal, in vdW-DF2.", "The moduli of chains, molecules or separate atoms can depend strongly on how dispersion forces are treated. In our tests on seven such crystals, rVV10 multiplied r²SCAN's bulk modulus by 1.0 to 2.1, most in a noble gas and least in those with hydrogen bonds."], "caution": "Some of these results are doubtful; see the notes after them.", "values": {"bulk_modulus_in_GPa": 9, "shear_modulus_in_GPa": 3, "Young's_modulus_in_GPa": 8}, "structure": {"cell": {"a": 9.337, "b": 8.717, "c": 10.617}, "sites": [["As", "4c", 0.0291, 0.25, 0.0641], ["As", "4c", 0.159, 0.25, 0.5608], ["As", "8d", 0.1393, 0.6005, 0.7858], ["S", "4c", 0.3999, 0.25, 0.6196], ["S", "8d", 0.1695, 0.0491, 0.4159]], "relaxed_in": "vdW-DF2", "starting_structure": "a measured one from the Crystallography Open Database"}, "notes_on_the_results": {"notes": ["Elastic constants in GPa (atoms relaxed under strains of about 1%, x along a and y in the plane of a and b): C₁₁ = 13.4, C₁₂ = 7.1, C₁₃ = 7.5, C₂₂ = 9.2, C₂₃ = 8.4, C₃₃ = 11.7, C₄₄ = 4.8, C₅₅ = 5.8, C₆₆ = 4.7.", "A polycrystal, by Hill's mean: bulk modulus 8.8 GPa, shear modulus 3.1 GPa, Young's modulus 8.4 GPa, Poisson's ratio 0.34. The crystal is so anisotropic that the mean is only a rough guide, since Reuss's and Voigt's bounds put the shear modulus between 2.5 and 3.8 GPa."]}, "run_times": {"this_calculation": ["The learned potential PET-OMat, finite-difference Hessian to precondition DFT's relaxation, 7 runs (28 atoms): 11 to 14 s each on 4 vCPUs (AMD EPYC), summing to 84 s.", "VASP, vdW-DF2 relaxation in a fixed cell for the elastic constants, 7 runs (28 atoms, 24 k-points): from 7.8 min (3 steps) to 18 min (5 steps) on 32 vCPUs, summing to 96 min.", "Together these used 51 vCPU-hours."]}}